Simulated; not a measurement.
{"material": "amorphous SiO₂/largely crystalline HfO₂ with an oxide layer of 75% Tb and 25% Pr", "family": "dipole layers between amorphous silica and largely crystalline hafnia", "design": {"dopant": "Pr", "codopant": "Tb", "share": 75}, "added_cations_1e14_per_cm2": {"Pr": 1.81, "Tb": 5.44}, "method": "Learned potentials made this structure. NEP89 quenched the two films, and PET-MAD relaxed them, and then, with every mass set to 25 u, melted the middle of the stack at 5000 K, held it at 3200 K for 4.5 ps, cooled it to 1400 K in 9 ps and then to 100 K, and relaxed it. r²SCAN in our DFT code at 500 eV (PAW, Γ point, dipole correction) then relaxed it for up to 12 steps, towards 0.12 eV/Å. Atoms tagged 0 stayed where the potentials put them, and those tagged 2 moved as one body. The undoped stacks' and crystalline oxides' values were calculated beforehand in our DFT code, with the same PAW files. A threshold shift is the vacuum step of a blank, which is the same stack with a layer of HfO₂, less this stack's. The learned potential is poor for open 4f shells, so it melted La in place of Pr, and only the DFT relaxation tells the two apart. There Pr is trivalent, with its 4f electrons held in the core, so their levels are left out of the gap. The learned potential is poor for open 4f shells, so it melted Y in place of Tb, and only the DFT relaxation tells the two apart. There Tb is trivalent, with its 4f electrons held in the core, so their levels are left out of the gap.", "check_against_measurements": "This method missed its check: for six elements, differences between mean shifts were 0.32 V off, where 0.25 was allowed and predicting no change gives 0.44. That supports a large change's direction, and not its size. The other quantities are unchecked. No measured shift was compared for Pr. No measured shift was compared for Tb.", "limits": "There is no silicon channel, gate metal or fixed charge, and the layer was put at the interface by hand. The potentials have no explicit long-range electrostatics. PET-MAD's energies favour large dipoles more than r²SCAN's do, so it probably exaggerates differences between layers. The slab's free faces can set its gap. The melt's height is fixed by an assumed volume for each oxide, which the added thickness mostly repeats.", "note": "This is one small glass. Its step scatters from glass to glass by 0.6 to 1.2 V, depending on the layer, so only the mean of many is a prediction. A state's shares are as our DFT code divides it among the atoms, and another division would give other shares.", "caution": "Some of these results are doubtful; see the notes after them.", "zero_of_the_shifts": "The blank only adds HfO₂ to HfO₂, which should shift nothing, yet its vacuum step lies 0.26 ± 0.05 V from that of the stack with no layer, for an unknown cause. So the zero of these shifts is unsure by about that much, and those from the blank were mostly more negative than the measured ones.", "threshold_shift_of_all_cells_V": {"mean": -0.464, "standard_error": 0.074, "cells": 128, "mean_from_the_stack_with_no_layer": -0.199}, "r2SCAN": {"vacuum_step_hafnia_less_silica_eV": -2.405, "slab_gap_eV": 2.789, "highest_filled_state_shares": {"O": 0.95, "Si": 0.03, "Hf": 0.0, "Tb": 0.01, "Pr": 0.01}, "lowest_empty_state_shares": {"O": 0.38, "Si": 0.0, "Hf": 0.61, "Tb": 0.0, "Pr": 0.01}, "threshold_shift_V": 0.904, "largest_force_left_eV_per_angstrom": 0.501, "dopants": {"Pr": {"effective_coordination_number": 5.71, "oxygen_bond_angstrom": 2.465, "share_of_its_oxygens_on_Si": 0.31, "share_of_its_oxygens_on_Hf": 0.69}, "Tb": {"effective_coordination_number": 5.38, "oxygen_bond_angstrom": 2.298, "share_of_its_oxygens_on_Si": 0.69, "share_of_its_oxygens_on_Hf": 0.35}}, "Si_O_Si_bridges": 37, "oxygens_on_one_Si": 22, "O_O_bonds": 0}, "structure_from_the_learned_potentials": {"cell_angstrom": [10.5, 10.5, 29.0], "elements": "O Si O O O O Si O O O Si O O O Si O O Si O Si O Si O O O Si O Si Si O Si Si O O O O Si O O O O O Si O O O O O Si Si Si Si O O O O O O O O Si O O Si Si Si O O Si O Si O O Hf O Hf Hf Hf Hf O Hf O Hf Hf O O Hf O Hf O Hf O Hf O O Hf O O O Hf O Hf O O O O O O O O O O Hf O O O O O O O O O O O Hf Hf Hf O Hf O O Hf O O O O Hf O Hf O Hf O O O Tb O O O O Tb Tb O O O O Tb Pr O O Pr O Tb Tb O", "tags": "01010000100110100100010101110100001000111101111011010101101111101001001111221122122112121211222211111221222112212122211112221221111212111222212111111111111111111111", "positions_angstrom": [[2.121, 7.28, 5.131], [6.622, 8.395, 9.9], [10.264, 1.556, 7.866], [4.46, 3.183, 13.192], [2.691, 8.242, 7.621], [8.355, 8.876, 6.686], [4.831, 10.38, 6.015], [0.05, 10.174, 5.905], [7.535, 5.234, 9.673], [6.27, 8.581, 8.254], [0.687, 0.964, 6.642], [3.262, 8.681, 11.15], [1.578, 2.768, 9.727], [10.127, 7.461, 5.502], [2.32, 7.217, 11.085], [0.096, 8.623, 7.918], [5.405, 4.219, 6.281], [5.963, 5.561, 9.96], [1.073, 3.748, 7.471], [0.381, 2.865, 8.625], [3.674, 9.359, 5.436], [8.734, 4.424, 10.418], [3.021, 3.514, 5.608], [8.113, 7.941, 10.518], [0.8, 4.905, 5.147], [5.661, 5.718, 15.604], [7.372, 5.609, 17.714], [1.612, 1.513, 13.127], [0.868, 6.426, 5.715], [5.353, 4.457, 10.962], [1.425, 3.586, 5.896], [3.498, 0.993, 8.238], [4.831, 1.484, 5.541], [4.603, 10.494, 7.607], [7.046, 0.864, 12.857], [6.742, 6.724, 6.524], [9.913, 8.779, 6.456], [4.023, 2.496, 7.84], [3.395, 0.636, 9.794], [3.034, 3.63, 15.501], [0.589, 8.468, 15.052], [7.318, 6.163, 12.496], [6.857, 8.356, 6.768], [1.946, 7.119, 12.653], [0.565, 3.267, 16.441], [9.555, 5.731, 11.19], [5.704, 7.128, 10.403], [1.055, 6.288, 7.334], [1.822, 4.279, 16.366], [8.504, 6.943, 11.761], [1.317, 7.613, 8.224], [9.514, 8.294, 14.444], [0.813, 2.128, 5.493], [2.976, 5.766, 10.803], [2.126, 0.716, 7.385], [0.412, 0.912, 13.998], [1.961, 0.438, 11.947], [6.137, 9.443, 5.772], [9.651, 3.702, 9.314], [1.327, 7.492, 9.83], [3.282, 10.337, 11.204], [2.864, 1.343, 14.261], [6.682, 4.506, 15.329], [5.452, 5.758, 6.894], [6.053, 10.253, 12.242], [3.242, 7.932, 6.103], [4.287, 6.706, 6.288], [6.318, 9.792, 10.649], [4.372, 2.923, 6.296], [5.309, 5.519, 8.501], [3.935, 2.604, 14.583], [9.48, 7.637, 12.928], [2.229, 7.987, 17.725], [5.782, 9.273, 19.688], [2.407, 3.373, 21.848], [4.157, 4.788, 22.334], [4.458, 7.858, 17.113], [10.22, 1.795, 17.688], [4.156, 10.035, 22.347], [5.911, 5.9, 22.053], [5.837, 4.992, 18.968], [9.406, 3.37, 21.852], [0.656, 4.785, 22.334], [2.346, 3.73, 19.621], [1.207, 0.418, 17.286], [2.406, 0.648, 22.051], [9.409, 5.475, 19.452], [4.156, 8.661, 23.819], [9.511, 9.015, 19.569], [7.653, 3.412, 23.806], [0.573, 7.233, 16.725], [6.265, 8.606, 17.851], [9.408, 2.119, 23.436], [2.406, 8.621, 21.864], [4.153, 3.416, 23.804], [0.658, 10.033, 22.347], [0.66, 4.702, 20.244], [0.424, 7.214, 19.744], [5.836, 8.919, 13.107], [7.901, 7.456, 17.213], [3.914, 10.001, 20.195], [7.659, 4.785, 22.337], [0.656, 6.219, 23.864], [7.664, 9.772, 20.327], [4.157, 0.976, 23.864], [5.904, 3.375, 21.85], [5.904, 8.623, 21.864], [1.086, 9.688, 19.99], [7.533, 4.773, 20.205], [0.657, 0.975, 23.866], [0.66, 3.414, 23.804], [4.323, 7.622, 19.243], [2.407, 7.366, 23.443], [8.7, 1.882, 16.35], [7.662, 6.219, 23.867], [9.406, 0.642, 22.056], [5.909, 0.648, 22.053], [1.181, 2.078, 19.308], [3.613, 8.45, 15.377], [3.787, 10.394, 17.418], [8.699, 9.617, 14.671], [9.408, 5.898, 22.049], [9.405, 8.619, 21.862], [4.157, 6.22, 23.863], [5.032, 1.593, 17.56], [7.655, 10.033, 22.349], [5.907, 2.123, 23.434], [9.909, 5.82, 17.557], [2.414, 0.51, 18.931], [9.332, 0.534, 18.973], [9.68, 8.582, 17.574], [2.408, 2.124, 23.433], [6.15, 0.594, 18.826], [2.406, 5.9, 22.048], [9.164, 3.788, 14.22], [8.309, 7.351, 19.328], [2.246, 7.933, 19.841], [7.657, 0.974, 23.869], [9.408, 7.366, 23.443], [0.657, 8.661, 23.819], [5.909, 7.368, 23.445], [4.131, 4.73, 20.126], [7.652, 8.66, 23.82], [2.269, 4.664, 17.874], [4.211, 7.629, 13.389], [1.314, 5.647, 15.584], [5.027, 1.959, 15.598], [6.236, 7.251, 15.843], [1.592, 3.064, 12.648], [2.13, 10.091, 15.539], [8.662, 4.145, 16.317], [6.106, 3.203, 18.348], [3.609, 2.184, 18.816], [8.227, 3.497, 11.606], [4.752, 5.78, 14.282], [3.174, 3.658, 10.988], [7.761, 2.07, 19.885], [9.097, 7.049, 15.483], [9.207, 3.43, 18.601], [0.249, 5.01, 13.282], [4.516, 0.376, 12.085], [8.728, 1.226, 14.216], [6.572, 4.17, 12.914], [4.794, 5.754, 17.095]]}, "structure_after_r2SCAN": {"cell_angstrom": [10.5, 10.5, 29.0], "elements": "O Si O O O O Si O O O Si O O O Si O O Si O Si O Si O O O Si O Si Si O Si Si O O O O Si O O O O O Si O O O O O Si Si Si Si O O O O O O O O Si O O Si Si Si O O Si O Si O O Hf O Hf Hf Hf Hf O Hf O Hf Hf O O Hf O Hf O Hf O Hf O O Hf O O O Hf O Hf O O O O O O O O O O Hf O O O O O O O O O O O Hf Hf Hf O Hf O O Hf O O O O Hf O Hf O Hf O O O Tb O O O O Tb Tb O O O O Tb Pr O O Pr O Tb Tb O", "tags": "01010000100110100100010101110100001000111101111011010101101111101001001111221122122112121211222211111221222112212122211112221221111212111222212111111111111111111111", "positions_angstrom": [[2.121, 7.28, 5.131], [6.554, 8.45, 9.858], [10.264, 1.556, 7.866], [4.282, 2.974, 12.93], [2.691, 8.242, 7.621], [8.355, 8.876, 6.686], [4.831, 10.38, 6.015], [0.05, 10.174, 5.905], [7.489, 5.331, 9.587], [6.27, 8.581, 8.254], [0.687, 0.964, 6.642], [3.107, 8.574, 11.276], [1.546, 2.743, 9.738], [10.127, 7.461, 5.502], [2.135, 7.149, 11.155], [0.096, 8.623, 7.918], [5.405, 4.219, 6.281], [5.926, 5.591, 9.953], [1.073, 3.748, 7.471], [0.381, 2.865, 8.625], [3.674, 9.359, 5.436], [8.655, 4.417, 10.258], [3.021, 3.514, 5.608], [7.998, 7.935, 10.458], [0.8, 4.905, 5.147], [5.354, 5.45, 15.249], [7.059, 5.418, 17.397], [1.413, 1.45, 12.932], [0.868, 6.426, 5.715], [5.336, 4.434, 10.892], [1.425, 3.586, 5.896], [3.498, 0.993, 8.238], [4.831, 1.484, 5.541], [4.603, 10.494, 7.607], [6.796, 1.191, 12.589], [6.742, 6.724, 6.524], [9.913, 8.779, 6.456], [4.023, 2.496, 7.84], [3.424, 0.542, 9.783], [2.925, 3.46, 15.312], [0.416, 8.245, 14.93], [7.021, 6.148, 12.374], [6.857, 8.356, 6.768], [1.322, 6.932, 12.499], [0.386, 3.032, 16.104], [9.355, 5.673, 11.184], [5.597, 7.186, 10.421], [1.055, 6.288, 7.334], [1.621, 4.079, 16.072], [8.299, 6.899, 11.693], [1.317, 7.613, 8.224], [9.354, 8.185, 14.313], [0.813, 2.128, 5.493], [3.066, 5.838, 11.001], [2.126, 0.716, 7.385], [0.212, 0.76, 13.713], [1.836, 0.403, 11.758], [6.137, 9.443, 5.772], [9.663, 3.805, 9.184], [1.297, 7.384, 9.798], [3.188, 10.233, 11.174], [2.634, 1.23, 14.068], [6.344, 4.208, 15.071], [5.452, 5.758, 6.894], [6.026, 10.355, 12.099], [3.242, 7.932, 6.103], [4.287, 6.706, 6.288], [6.23, 9.892, 10.509], [4.372, 2.923, 6.296], [5.309, 5.519, 8.501], [3.761, 2.425, 14.335], [9.244, 7.636, 12.789], [2.21, 7.89, 17.264], [5.54, 9.0, 19.26], [2.112, 3.056, 21.434], [3.863, 4.471, 21.92], [4.283, 7.754, 16.553], [9.965, 1.559, 17.307], [3.862, 9.718, 21.933], [5.617, 5.583, 21.64], [5.469, 4.865, 18.573], [9.111, 3.053, 21.438], [0.362, 4.468, 21.92], [2.034, 3.448, 19.249], [0.95, 0.174, 16.865], [2.112, 0.331, 21.637], [9.082, 5.176, 19.055], [3.861, 8.344, 23.405], [9.266, 8.846, 19.157], [7.358, 3.095, 23.393], [0.372, 6.996, 16.641], [6.068, 8.434, 17.409], [9.113, 1.802, 23.022], [2.112, 8.305, 21.45], [3.859, 3.099, 23.391], [0.363, 9.716, 21.933], [0.348, 4.454, 19.858], [0.442, 6.973, 18.926], [6.273, 9.043, 12.964], [7.666, 7.222, 16.836], [3.568, 9.594, 19.734], [7.364, 4.468, 21.923], [0.362, 5.903, 23.451], [7.384, 9.494, 19.918], [3.863, 0.66, 23.45], [5.61, 3.058, 21.436], [5.61, 8.306, 21.45], [0.79, 9.447, 19.626], [7.209, 4.498, 19.817], [0.363, 0.658, 23.452], [0.365, 3.097, 23.391], [4.243, 7.239, 18.889], [2.113, 7.05, 23.029], [8.407, 1.701, 16.055], [7.368, 5.902, 23.454], [9.112, 0.325, 21.642], [5.614, 0.331, 21.64], [0.872, 1.797, 18.945], [3.674, 8.282, 14.786], [3.577, 10.151, 16.994], [8.585, 9.525, 14.606], [9.114, 5.581, 21.636], [9.111, 8.302, 21.449], [3.862, 5.904, 23.449], [4.756, 1.387, 17.214], [7.361, 9.716, 21.935], [5.613, 1.806, 23.021], [9.576, 5.549, 17.181], [2.093, 0.234, 18.498], [9.026, 0.329, 18.59], [9.394, 8.392, 17.218], [2.113, 1.807, 23.019], [5.832, 0.385, 18.506], [2.111, 5.583, 21.635], [8.759, 3.576, 13.894], [8.142, 7.092, 18.98], [2.221, 7.702, 19.384], [7.363, 0.657, 23.455], [9.114, 7.049, 23.029], [0.363, 8.344, 23.405], [5.614, 7.052, 23.031], [3.817, 4.438, 19.766], [7.358, 8.343, 23.407], [2.005, 4.509, 17.588], [4.935, 7.358, 12.794], [1.102, 5.464, 15.346], [4.884, 1.723, 15.263], [6.046, 6.966, 15.383], [1.414, 3.027, 12.549], [2.031, 9.778, 15.122], [8.342, 3.935, 15.989], [5.751, 3.038, 17.984], [3.273, 1.918, 18.424], [8.107, 3.346, 11.271], [4.488, 5.53, 13.919], [3.155, 3.682, 10.977], [7.42, 1.893, 19.476], [8.895, 6.845, 15.202], [8.919, 3.191, 18.236], [0.121, 4.961, 13.14], [4.4, 0.137, 12.148], [8.566, 1.111, 13.95], [6.554, 3.797, 12.732], [4.5, 5.595, 16.705]]}, "notes_on_the_results": {"known_limit": "Where our DFT code holds a lanthanide's 4f shell in the core, it uses pslibrary's PAW files with an added f projector. That projector was set by agreement with VASP, so a repeat in VASP isn't wholly independent. "}, "run_times": ["melt and quench of 2 cells with the learned potential PET-MAD, 64 runs (164 atoms): 2,642 to 5,636 s each on 4 vCPUs (AMD EPYC, Intel Xeon).", "r²SCAN relaxation in our DFT code, 128 runs (164 atoms): 145 to 1,518 s each on 16 vCPUs (AMD EPYC, Intel Xeon).", "HSE06 single point in our DFT code, 4 runs (164 atoms): 459 to 726 s each on 16 vCPUs (AMD EPYC)."]}